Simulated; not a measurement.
{"formula": "Ta5CrMn4", "space_group": "P4/mmm", "property": "plasma frequency and Fermi velocity", "method": {"name": "r²SCAN", "program": "The DFT code and BoltzTraP2 26.3.1", "known_error": "In our tests on 28 metals, its plasma frequencies missed the measured ones by 13% in the median and were mostly too high, most of all in the magnets Fe and FeSn, at 1.7 and 2.6 times the measured."}, "notes": ["BoltzTraP2 interpolated the bands from 17019 irreducible k-points. The sums over the Fermi surface are at 300 K, without spin–orbit coupling. The plasma frequency is Drude's, unscreened. All electrons are taken to have one mean free path λ, which isn't calculated. Correlations that make electrons heavier are left out.", "These are the figures of the magnetic order that is given, and can change much with that order.", "The remaining notes are on the crystal's structure and ground state.", "r²SCAN puts the magnetic metals Cr, Fe and Co too low in energy beside many of their compounds, so one that has been made can seem unstable, most of all where that element is among its competing phases.", "r²SCAN can give a metal moments that are too large, or that the real one lacks, and can choose the wrong order."], "values": {"plasma_frequency_eV": 4.28, "rms_fermi_velocity_1e5_m_per_s": 5.59, "resistivity_times_mean_free_path_1e-16_ohm_m2": 15.9, "lowest_plasma_frequency_eV": 3.81, "highest_plasma_frequency_eV": 4.49, "resistivity_times_mean_free_path_along_best_axis_1e-16_ohm_m2": 14.3, "resistivity_times_mean_free_path_along_worst_axis_1e-16_ohm_m2": 20.5, "spin_polarisation_of_current_percent": 3}, "structure": {"cell": {"a": 3.052, "c": 15.306}, "sites": [["Ta", "1a", 0, 0, 0], ["Ta", "2g", 0, 0, 0.1988], ["Ta", "2g", 0, 0, 0.3976], ["Cr", "1d", 0.5, 0.5, 0.5], ["Mn", "2h", 0.5, 0.5, 0.0992], ["Mn", "2h", 0.5, 0.5, 0.2977]], "relaxed_in": "r²SCAN", "starting_structure": "a calculated one from the Alexandria database"}, "ground_state": {"method": "r²SCAN", "program": "dft", "energy_above_hull_meV_per_atom": 17, "magnetic_order": "ferromagnetic"}, "notes_on_the_results": {"notes": ["The plasma frequency is 4.49 eV in the ab plane and 3.81 along c, with a root mean square of 4.28.", "The resistivity times λ is 14.3 × 10⁻¹⁶ Ω m² in the ab plane and 20.5 along c, with a harmonic mean of 15.9.", "The mean plasma frequency is 3.07 eV for the majority spin and 2.97 eV for the minority spin, which add in squares. In these sums the two spins have 0.11 and 0.21 states per eV and atom, with root-mean-square velocities of 6.85 and 4.79 × 10⁵ m/s. With one relaxation time, the current's spin polarisation is 3%, in favour of the majority spin."]}, "run_times": {"this_property": ["r²SCAN single point with band energies, 52 runs (10 atoms, 676 k-points, spin-polarised): from 18 s (bands at 63 k-points) to 50 s (bands at 631 k-points) on 16 vCPUs (AMD EPYC), summing to 28 min.", "BoltzTraP2, band interpolation and Boltzmann transport, 5 runs (10 atoms): from 7 s (14 bands, 63 irreducible k-points) to 56 s (16 bands, 2,384 irreducible k-points) on 4 vCPUs (AMD EPYC), summing to 1.7 min.", "BoltzTraP2, band interpolation and Boltzmann transport, 2 runs (10 atoms, 16 bands): 3.4 min (6,262 irreducible k-points) and 36 min (17,019 irreducible k-points) on 32 vCPUs.", "Together these used 29 vCPU-hours."]}}